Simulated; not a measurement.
{"material": "amorphous Hf₆₀La₃₅Al₅ oxide", "family": "amorphous high-κ oxides", "design": {"base": "Hf", "second": "Al", "second_percent": 5, "third": "La", "third_percent": 35, "fourth": null, "fourth_percent": 0, "nitrogen": 0}, "nominal_atomic_percent": {"Al": 1.79, "Hf": 21.43, "La": 12.5, "O": 64.29}, "method": "One cell of this glass, which learned potentials quenched from the melt and DFT then relaxed. One cell's values scatter about the glass's. Springs kept the hot anions from pairing. So fast a quench leaves more disorder than a real glass has, and the composition may really crystallise or unmix. VASP then calculated the cells in r²SCAN+rVV10 at one k-point, without spin. A cell counts as relaxed if no force is over 0.15 eV/Å. A learned potential proposes how the ions follow a strain or a field, and directions in which it slides are pinned. That can leave one cell's modulus a fifth too high. The moduli are Voigt's averages, an upper bound. Neighbours are counted within 1.32 times the cation's usual distance to its three nearest anions, and their means are over the cations. The mean bond length averages each kind of bond's median. The formation energy is from the elements' crystals and molecules, whose runs had their own cutoff and k-meshes, with no correction. The electrons' responses are plain r²SCAN's. The spectrum is of independent electrons on a finer mesh, with the empty bands raised by HSE06's shift. Tauc's line is fitted where α is 30,000 to 200,000 per cm, and no gap is given where it ends well below the cells' lowest transitions. The index is at 633 nm, from ε∞ in a finite field, with that spectrum's dispersion.", "check_against_measurements": {"summary": "Against measurements on dense films and bulk glasses of oxides and oxynitrides, this method's mean error, and its root-mean-square error in a change, were: density 1% low and 5% (45 cases); Young's modulus 18% low and 21% (29 cases); index 1% high and 3% (34 cases); dielectric constant κ 3% low and 37% (76 cases); Tauc gap 13% low and 23% (31 cases, and 1 with no value). Over amorphous materials of all sorts, they were 1% high and 2% for 50 bond lengths, and 1% high and 13% for 53 coordination numbers. No formation energy or thermal conductivity was compared.", "properties": {"density": {"bar": "met", "least_change_taken_as_resolved": "12%"}, "Young's modulus": {"bar": "missed, with an error in a change of 21% (23% among films), against a bar of 11% and 64% for predicting no change", "least_change_taken_as_resolved": "26%"}, "refractive index": {"bar": "missed, with an error in a change of 4.1% among films, against a bar of 3.5% and 19% for predicting no change", "least_change_taken_as_resolved": "7%"}, "dielectric constant κ": {"bar": "missed, with an error in a change of 37% (45% among films), against a bar of 15% and 90% for predicting no change", "least_change_taken_as_resolved": "57%"}, "Tauc gap": {"bar": "missed, with an error in a change of 23%, against a bar of 9% and 39% for predicting no change", "least_change_taken_as_resolved": "26%"}, "mean bond length": {"bar": "missed, with an error in a change of 2.7% among films, against a bar of 2% and 22% for predicting no change", "least_change_taken_as_resolved": "4%"}, "mean coordination number": {"bar": "missed, with an error in a change of 13% (15% among films), against a bar of 10% and 69% for predicting no change", "least_change_taken_as_resolved": "17%"}}}, "known_limit": "In the comparison with measurements, five of nine films with much La or Zr had a calculated κ of 1.6 to 1.8 times the measured one, though two of LaLuO₃ had a third too little. So a rise in κ that comes from adding either may not be real.", "atoms_in_the_cell": {"Al": 1, "Hf": 22, "La": 13, "O": 65}, "density_g_per_cm3": 8.123, "youngs_modulus_gpa": 118.791, "mean_coordination": 6.583, "mean_bond_length_angstrom": 2.254, "formation_energy_ev_per_atom": -3.738, "static_dielectric_constant": 21.456, "refractive_index": 2.072, "tauc_gap_ev": 5.411, "bulk_modulus_gpa": 112.453, "shear_modulus_gpa": 44.863, "electronic_dielectric_constant": 4.171, "hse06_gap_between_levels_at_gamma_ev": 5.357, "failures": [], "structure_from_the_learned_potential": {"cubic_cell_side_angstrom": 11.209, "positions_angstrom": {"Al": [[8.108, 6.682, 2.362]], "Hf": [[0.312, 9.172, 3.327], [10.052, 10.168, 8.98], [3.421, 0.292, 10.157], [0.226, 0.43, 0.205], [10.457, 0.939, 3.456], [5.944, 4.124, 2.825], [2.928, 2.639, 8.181], [8.017, 4.873, 0.07], [9.805, 6.982, 4.944], [2.203, 6.055, 9.198], [0.481, 3.467, 5.299], [3.616, 5.107, 5.842], [5.29, 8.588, 8.736], [8.73, 6.959, 8.017], [8.236, 1.289, 6.418], [10.366, 3.585, 1.762], [2.49, 8.492, 0.113], [8.58, 4.135, 5.106], [7.467, 1.496, 2.342], [8.061, 9.598, 3.92], [5.426, 2.626, 0.141], [6.703, 0.66, 9.164]], "La": [[2.155, 3.719, 0.187], [1.658, 8.028, 6.44], [4.62, 10.917, 6.077], [5.015, 9.714, 2.388], [6.275, 4.099, 7.876], [7.951, 9.253, 0.232], [2.968, 1.741, 2.954], [10.791, 6.747, 11.201], [10.234, 3.155, 8.839], [6.119, 7.309, 5.497], [2.277, 6.298, 2.896], [4.966, 6.323, 0.156], [0.768, 0.255, 6.623]], "O": [[9.627, 3.607, 11.063], [3.339, 4.341, 9.381], [7.328, 10.685, 2.22], [0.917, 1.546, 4.527], [6.573, 0.39, 7.069], [1.089, 8.215, 1.601], [1.979, 1.893, 9.899], [10.499, 5.077, 5.255], [0.67, 4.888, 1.683], [6.141, 9.714, 4.643], [3.702, 1.511, 0.59], [4.362, 8.815, 6.889], [5.059, 4.981, 4.326], [6.574, 0.947, 0.02], [9.511, 8.197, 9.4], [9.603, 8.116, 3.055], [3.93, 9.959, 0.238], [0.593, 4.974, 9.754], [10.088, 10.322, 4.25], [10.629, 0.937, 9.628], [9.634, 0.057, 7.217], [6.183, 4.419, 10.348], [0.547, 7.356, 4.325], [6.911, 7.802, 7.833], [8.316, 8.314, 5.456], [8.443, 6.982, 0.509], [2.184, 4.16, 4.48], [2.962, 0.63, 7.801], [4.887, 2.004, 9.397], [8.063, 5.492, 6.622], [3.279, 6.903, 4.899], [3.727, 7.574, 9.528], [8.161, 5.973, 4.082], [1.438, 9.779, 4.924], [0.46, 10.968, 2.269], [7.64, 3.297, 3.504], [6.654, 5.664, 1.727], [1.178, 7.732, 9.886], [7.995, 10.421, 9.372], [9.805, 2.739, 6.293], [0.514, 9.708, 7.915], [3.806, 7.812, 1.742], [7.185, 3.006, 6.042], [3.792, 11.173, 3.78], [10.274, 3.059, 3.743], [8.681, 5.416, 9.359], [0.755, 2.175, 1.362], [7.942, 2.16, 8.51], [7.067, 8.16, 2.712], [9.215, 5.201, 1.851], [4.134, 3.271, 6.716], [2.163, 5.799, 7.203], [5.077, 5.849, 6.996], [8.334, 0.822, 4.304], [9.463, 1.483, 1.76], [7.196, 3.182, 1.07], [5.027, 10.557, 9.078], [4.364, 4.09, 1.382], [5.473, 2.041, 2.6], [1.685, 10.482, 10.697], [6.119, 8.18, 10.553], [1.162, 2.852, 7.16], [2.579, 6.173, 0.183], [10.372, 7.291, 6.857], [10.181, 10.1, 11.144]]}}, "structure_relaxed_by_dft": {"cubic_cell_side_angstrom": 11.16, "positions_angstrom": {"Al": [[8.073, 6.66, 2.355]], "Hf": [[0.323, 9.142, 3.318], [10.003, 10.104, 8.942], [3.39, 0.291, 10.106], [0.218, 0.444, 0.196], [10.419, 0.939, 3.429], [5.926, 4.108, 2.82], [2.927, 2.635, 8.161], [7.977, 4.855, 0.054], [9.784, 6.944, 4.929], [2.172, 6.026, 9.147], [0.505, 3.453, 5.286], [3.612, 5.076, 5.82], [5.257, 8.542, 8.689], [8.691, 6.928, 7.968], [8.191, 1.264, 6.38], [10.304, 3.576, 1.76], [2.479, 8.46, 0.102], [8.561, 4.1, 5.058], [7.427, 1.477, 2.295], [8.036, 9.562, 3.923], [5.39, 2.626, 0.136], [6.662, 0.658, 9.121]], "La": [[2.138, 3.711, 0.199], [1.696, 8.01, 6.417], [4.564, 10.872, 6.046], [5.003, 9.666, 2.388], [6.279, 4.091, 7.833], [7.915, 9.215, 0.228], [2.943, 1.74, 2.939], [10.751, 6.716, 0.033], [10.187, 3.148, 8.797], [6.084, 7.273, 5.449], [2.28, 6.275, 2.869], [4.931, 6.285, 0.138], [0.726, 0.273, 6.616]], "O": [[9.575, 3.586, 11.019], [3.336, 4.334, 9.357], [7.315, 10.609, 2.202], [0.923, 1.546, 4.51], [6.523, 0.389, 7.043], [1.084, 8.18, 1.594], [1.929, 1.889, 9.861], [10.472, 5.048, 5.242], [0.659, 4.883, 1.687], [6.112, 9.683, 4.646], [3.663, 1.53, 0.581], [4.286, 8.772, 6.868], [5.105, 4.978, 4.349], [6.548, 0.944, 0.039], [9.452, 8.153, 9.369], [9.561, 8.094, 3.034], [3.907, 9.936, 0.25], [0.576, 4.936, 9.721], [10.061, 10.284, 4.243], [10.574, 0.924, 9.558], [9.567, 0.01, 7.174], [6.147, 4.398, 10.287], [0.565, 7.328, 4.307], [6.877, 7.779, 7.784], [8.303, 8.274, 5.455], [8.397, 6.96, 0.498], [2.213, 4.123, 4.438], [2.938, 0.627, 7.782], [4.86, 1.995, 9.354], [8.039, 5.466, 6.577], [3.313, 6.873, 4.876], [3.69, 7.537, 9.478], [8.14, 5.939, 4.058], [1.447, 9.761, 4.913], [0.479, 10.922, 2.254], [7.637, 3.267, 3.448], [6.628, 5.64, 1.715], [1.161, 7.702, 9.823], [7.95, 10.371, 9.329], [9.784, 2.684, 6.255], [0.516, 9.657, 7.883], [3.799, 7.774, 1.726], [7.161, 2.983, 5.982], [3.774, 11.129, 3.769], [10.229, 3.053, 3.737], [8.626, 5.364, 9.288], [0.74, 2.171, 1.389], [7.908, 2.148, 8.457], [7.015, 8.104, 2.749], [9.183, 5.203, 1.841], [4.124, 3.239, 6.681], [2.14, 5.746, 7.151], [5.035, 5.837, 7.009], [8.285, 0.798, 4.273], [9.426, 1.473, 1.732], [7.157, 3.179, 1.051], [4.997, 10.506, 9.047], [4.333, 4.088, 1.392], [5.45, 2.033, 2.582], [1.667, 10.429, 10.649], [6.07, 8.139, 10.513], [1.165, 2.861, 7.144], [2.539, 6.161, 0.184], [10.348, 7.237, 6.84], [10.14, 10.054, 11.103]]}}, "run_times": ["melt and quench on the learned potential PET-MAD-S 1.6 (with VASP's single points, to correct its pressure), 6 runs (98 to 101 atoms): 7,305 to 8,779 s each on 4 vCPUs (AMD EPYC).", "r²SCAN+rVV10 relaxation in VASP, 6 runs (98 to 101 atoms): 699 to 2,886 s each on 16 vCPUs (AMD EPYC, Intel Xeon).", "r²SCAN response to a field in VASP, 4 runs (98 to 101 atoms): 1,224 to 3,667 s each on 16 vCPUs (AMD EPYC, Intel Xeon).", "r²SCAN+rVV10 force constants in VASP, 4 runs (98 to 101 atoms): 1,050 to 1,510 s each on 16 vCPUs (AMD EPYC, Intel Xeon).", "r²SCAN+rVV10 elastic constants in VASP, 6 runs (98 to 101 atoms): 1,570 to 4,211 s each on 16 vCPUs (AMD EPYC, Intel Xeon).", "HSE06 levels in VASP, 4 runs (98 to 101 atoms): 353 to 701 s each on 16 vCPUs (AMD EPYC, Intel Xeon).", "r²SCAN optical spectrum in VASP, 4 runs (98 to 101 atoms): 927 to 1,440 s each on 16 vCPUs (AMD EPYC, Intel Xeon)."]}